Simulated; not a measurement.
{"formula": "ZnMnCr4Se8", "space_group": "F-43m", "property": "electronic permittivity and Born charges", "method": {"name": "HSE06 perturbation theory, with the ions held, on the structure from r²SCAN, in its magnetic order", "program": "dft", "known_error": "In our tests of HSE06 on 15 magnetic insulators, beside four in which it gave no value or didn't finish, the electronic permittivity was typically 6% from the measured one, and no crystal's mean error was much over 10%, except in two compounds of Eu, whose values were 20 and 51% too high."}, "notes": ["The indices and the reflectance, at normal incidence, hold well below the gap and above the vibrations, and the polarisability is by Clausius and Mossotti's relation.", "Tensors have x along a and y in the plane of a and b, and a Born tensor is that of the atom at its site's listed position, with a row for each direction of the field. An element's sites are numbered in the structure's order.", "The structure's stability wasn't tested in HSE06.", "The remaining notes are on the crystal's structure and ground state.", "r²SCAN can choose the wrong magnetic order, or give one to a crystal that really has none."], "caution": "Some of these results are doubtful; see the notes after them.", "values": {"electronic_permittivity": 8.83, "refractive_index": 2.97, "principal_refractive_indices": [2.971, 2.971, 2.971], "birefringence": 0.0, "reflectance_below_the_gap": 0.246, "electronic_polarisability_Å3_per_formula_unit": 51.4, "electronic_permittivity_tensor": [[8.83, 0, 0], [0, 8.83, 0], [0, 0, 8.83]], "born_charges_e": [{"site": "Zn", "mean": 2.31}, {"site": "Mn", "mean": 2.01}, {"site": "Cr", "mean": 1.94, "tensor": [[1.94, 0.62, 0.62], [0.62, 1.94, 0.62], [0.62, 0.62, 1.94]]}, {"site": "Se1", "mean": -1.39, "tensor": [[-1.39, -0.09, -0.09], [-0.09, -1.39, -0.09], [-0.09, -0.09, -1.39]]}, {"site": "Se2", "mean": -1.63, "tensor": [[-1.63, -0.09, -0.09], [-0.09, -1.63, -0.09], [-0.09, -0.09, -1.63]]}]}, "structure": {"cell": {"a": 10.598}, "sites": [["Zn", "4a", 0, 0, 0], ["Mn", "4c", 0.25, 0.25, 0.25], ["Cr", "16e", 0.6251, 0.6251, 0.6251], ["Se", "16e", 0.3857, 0.3857, 0.3857], ["Se", "16e", 0.8656, 0.8656, 0.8656]], "relaxed_in": "r²SCAN", "starting_structure": "a guess, made by putting other elements into another crystal's structure, and relaxing or resizing it with learned potentials"}, "ground_state": {"method": "r²SCAN", "program": "dft", "energy_above_hull_meV_per_atom": 0, "magnetic_order": "ferromagnetic"}, "notes_on_the_results": {"notes": ["Where the gap without exact exchange is narrow or closed, as it is here, HSE06's electronic permittivity can be far off.", "The remaining notes are on the crystal's structure and ground state.", "The gap depends on the magnetic order: on the k-points of the final runs in r²SCAN, an order with opposed spins at +9.5 meV per Mn or Cr atom has a gap about 0.4 eV wider than the given order's.", "Without a U, the gap in r²SCAN of a compound with moments on an open d shell can be several times too narrow."]}, "run_times": {"this_property": ["HSE06 single point (14 atoms, 3×3×3 k-mesh, spin-polarised): 36 s on 16 vCPUs (AMD EPYC).", "HSE06 DFPT permittivity and Born charges with their ground state (14 atoms, 3×3×3 k-mesh, 6×6×6 k-mesh for the field's response in a reduced basis, 2×2×2 k-mesh for the exact exchange in that response, spin-polarised): 17 min on 32 vCPUs (AMD EPYC).", "Together these used 9.4 vCPU-hours."]}}